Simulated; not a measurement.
{"compound": "C12H36AsClN2Si4", "formula": "C12H36AsClN2Si4", "g_per_mol": 431.1, "smiles": "C[Si](C)(C)N([As](Cl)N([Si](C)(C)C)[Si](C)(C)C)[Si](C)(C)C", "crystal": "The start is a measured structure (at 173 K, Christian Hering et al., 2013, doi:10.1021/ic4010104; COD 4335411). As it's used here, it's in Pbca and is made of molecules, with 8 C12H36AsClN2Si4 in a primitive cell.", "method": "Plane-wave PAW DFT in VASP 6.6.1, at 520 eV, without spin–orbit coupling. rev-vdW-DF2 relaxed the crystal, with its cell and in its starting symmetry unless a mode at Γ proved clearly unstable, and the free molecule. r²SCAN-D4, r²SCAN+rVV10 and, in all but the dearest crystals, PBE0-D4 are single points on those structures. The compound is taken to stay this crystal and to evaporate whole: melting, other crystal forms, the loss of a ligand and decomposition weren't calculated, so a value doesn't show that it can be sublimed. Each molecule is in a cube that keeps it over 9 Å from its images, with a dipole correction. The crystal's k-mesh is 2×1×1 for its energies, in a primitive cell of 13.0×16.5×20.6 Å, and repeats over at least 10.5 Å for its relaxation. PBE0's exact exchange is cut off at 7 Å in both phases. No larger or smaller molecule was tried in the vapour. Its vibrations weren't calculated, so it has no vapour pressure, and the crystal's stability is untested.", "known_errors": ["In a check against measurements, rev-vdW-DF2 met our marks for enthalpies and temperatures, but missed our mark for changes between like compounds. They're mostly halides, carbonyls, cyclopentadienyls and β-diketonates, with no amide or alkoxide. Some vibrations, single points and gases' shapes were redone after its first scores.", "On 69 measured crystals the enthalpy's mean error was 13% in rev-vdW-DF2, 13% in r²SCAN-D4, 19% in r²SCAN+rVV10 and 11% in PBE0-D4, with biases of +8%, +3%, +17% and +3%. Part of that is the measurements', as two of one compound differ by 13% on average, in the 39 that have several. In rev-vdW-DF2 the change between 92 like pairs was off by 14 kJ/mol (81% of its mean size), with the right sign in 40 of the 53 changes of 10 kJ/mol or more.", "On 29, the kelvins at which a measured pressure is reached were off by 8%, 12%, 8% and 12%, in that order of methods, and the pressures by a mean 1.0, 1.6, 1.0 and 1.7 powers of ten. For the 16 metal-organics, hypothetical packings included, log10 of the calculated pressure over the measured one averaged +1.2, +1.9, +0.1 and +2.4, and 9 M(acac)3's entropies of sublimation were 12 to 20% too high, which r²SCAN+rVV10's high enthalpies offset.", "Hypothetical packings were off by 24% in 25 enthalpies and 15% in 6 temperatures, in rev-vdW-DF2. The worst temperature, ZrBr4's, was off by -44%.", "A second DFT program, our DFT code, repeated 44 early crystals' static energies on the same structures. It differed by a mean 1.5% in r²SCAN+rVV10, but was always lower in rev-vdW-DF2: by 4 to 7% for compounds with carbon, and by up to 18% for halides.", "In small crystals, 680 eV (six tested) or finer grids (five) moved the static energies by 0.6% at most. Another 3 Å on the least vacuum and the mesh's least repeat (eleven) moved them by up to 0.3%, or 2% in SbI3. A larger cell for the vibrations moved six crystals' entropies by up to 1.6%, and their lowest optical modes by up to 7%, but in 39 whose first cell had forces of over 0.04 eV/Å it moved the entropy by up to 6%, and in 17 of those a low mode by 10 to 58%. ", "For a random 30 early molecules of over 35 atoms, a longer search of the gas's shapes, from another seed, gained at most 0.6 kJ/mol (0.3% of the static energy). "], "spin": {"net_unpaired_electrons": "0", "about": "No other spin of the crystal's own molecule was calculated."}, "sublimation": [{"change": "C12H36AsClN2Si4, crystal → C12H36AsClN2Si4, gas", "static_energy_kJ_per_mol": {"rev-vdW-DF2": 123.2, "r²SCAN-D4": 106.2, "r²SCAN+rVV10": 120.2, "PBE0-D4": 105.2, "range": "18.0 kJ/mol, 16% of their mean size"}, "enthalpy_at_298_K_kJ_per_mol_guessed_as_2RT_less": {"rev-vdW-DF2": 118.2, "r²SCAN-D4": 101.3, "r²SCAN+rVV10": 115.2, "PBE0-D4": 100.3, "range": "17.9 kJ/mol, 16% of their mean size"}}], "parts_of_the_first_static_energy_kJ_per_mol": {"parting_the_rigid_molecules_in_rev-vdW-DF2": 130.2, "their_relaxing_in_the_gas_in_rev-vdW-DF2": -7.1, "the_D4_term_of_r²SCAN-D4": 80.3, "the_D4_term_of_PBE0-D4": 126.8}, "in_rev-vdW-DF2": {"mean_bonds_Å": {"measured": {"As–Cl": 2.247, "As–N": 1.851, "Si–N": 1.769, "Si–C": 1.863}, "relaxed_crystal": {"As–Cl": 2.312, "As–N": 1.883, "Si–N": 1.78, "Si–C": 1.882}, "gas": {"As–Cl": 2.297, "As–N": 1.886, "Si–N": 1.78, "Si–C": 1.883}}, "crystal": {"density_g_per_cm3": 1.291, "short_contacts_between_molecules_Å": {"H···H": 2.1, "Cl···H": 2.91, "C···H": 2.89}, "space_group": "Pbca", "hall_symbol": "-P 2ac 2ab", "cell_Å_and_degrees": [13.045, 16.503, 20.612, 90.0, 90.0, 90.0], "fractional_sites": "As 0.2456 0.1604 0.6375; Cl 0.2111 0.2926 0.6078; Si 0.3980 0.0799 0.7278; Si 0.3852 0.2663 0.7339; Si 0.2039 0.0669 0.5158; Si 0.4109 0.1597 0.5190; N 0.3603 0.1740 0.6926; N 0.2993 0.1227 0.5588; C 0.5423 0.0721 0.7335; C 0.3383 0.0638 0.8101; C 0.3522 0.9924 0.6767; C 0.4415 0.3458 0.6791; C 0.2674 0.3049 0.7768; C 0.4861 0.2496 0.7977; C 0.0924 0.0429 0.5712; C 0.1525 0.1287 0.4467; C 0.2535 0.9670 0.4860; C 0.4422 0.0947 0.4464; C 0.5266 0.1568 0.5730; C 0.3938 0.2658 0.4874; H 0.5813 0.1186 0.7043; H 0.5672 0.0123 0.7152; H 0.5692 0.0779 0.7840; H 0.3558 0.1116 0.8457; H 0.3658 0.0058 0.8305; H 0.2542 0.0597 0.8058; H 0.2681 0.9868 0.6737; H 0.3800 0.9367 0.7006; H 0.3829 0.9934 0.6270; H 0.5185 0.3274 0.6626; H 0.4506 0.4025 0.7070; H 0.3942 0.3589 0.6363; H 0.2033 0.3166 0.7434; H 0.2852 0.3625 0.8018; H 0.2417 0.2610 0.8138; H 0.4651 0.2065 0.8362; H 0.4994 0.3086 0.8216; H 0.5598 0.2305 0.7768; H 0.1150 0.0097 0.6153; H 0.0409 0.0024 0.5437; H 0.0471 0.0962 0.5859; H 0.1182 0.1854 0.4648; H 0.0923 0.0947 0.4207; H 0.2119 0.1449 0.4110; H 0.3025 0.9723 0.4429; H 0.1873 0.9288 0.4725; H 0.2964 0.9344 0.5239; H 0.4583 0.0313 0.4594; H 0.5125 0.1206 0.4249; H 0.3825 0.0952 0.4085; H 0.5214 0.2009 0.6128; H 0.5950 0.1708 0.5436; H 0.5377 0.0962 0.5943; H 0.3237 0.2717 0.4578; H 0.4604 0.2806 0.4565; H 0.3894 0.3108 0.5267"}, "gas": {"C12H36AsClN2Si4": {"search": "The learned potential OrbMol-v2 relaxed 40 shaken starts, with any groups turned, and no other isomer tried. DFT relaxed the shape that it has in the crystal's start, and the potential's lowest. They ended within 0.3 kJ/mol.", "dipole_D": 2.48, "structure_Å": "As 0.036 -0.834 0.601; Cl -2.181 -1.432 0.545; Si 1.583 1.505 1.619; Si -1.496 1.714 1.863; Si 0.952 -2.369 -1.816; Si -0.181 0.438 -2.403; N -0.049 0.983 1.132; N 0.395 -0.777 -1.241; C 2.882 0.485 0.701; C 1.946 3.307 1.212; C 1.850 1.216 3.460; C -1.083 3.448 2.481; C -2.894 1.956 0.632; C -2.078 0.738 3.362; C 1.139 -3.575 -0.377; C -0.304 -3.139 -2.985; C 2.648 -2.235 -2.617; C -2.021 0.239 -2.722; C 0.731 0.241 -4.043; C 0.195 2.201 -1.881; H 2.871 -0.590 0.943; H 3.869 0.871 1.006; H 2.799 0.584 -0.392; H 1.525 3.616 0.245; H 3.041 3.427 1.153; H 1.580 4.000 1.982; H 1.143 1.787 4.082; H 2.870 1.514 3.756; H 1.727 0.149 3.710; H -0.309 3.480 3.262; H -2.010 3.849 2.926; H -0.787 4.130 1.670; H -2.564 2.520 -0.254; H -3.685 2.549 1.124; H -3.339 1.011 0.297; H -2.372 -0.289 3.105; H -2.949 1.235 3.820; H -1.283 0.689 4.125; H 1.902 -3.272 0.356; H 1.467 -4.534 -0.814; H 0.198 -3.766 0.162; H -0.484 -2.550 -3.896; H -1.268 -3.264 -2.467; H 0.042 -4.138 -3.299; H 2.644 -1.680 -3.564; H 3.036 -3.246 -2.822; H 3.357 -1.738 -1.934; H -2.248 -0.759 -3.128; H -2.360 0.991 -3.454; H -2.611 0.363 -1.803; H 1.806 0.455 -3.939; H 0.312 0.994 -4.734; H 0.619 -0.740 -4.526; H -0.333 2.507 -0.971; H -0.102 2.873 -2.705; H 1.275 2.340 -1.715"}}}, "run_times": ["r²SCAN single point on a molecule, to choose its spin, in VASP (56 atoms): 139 s on 16 vCPUs (Intel Xeon).", "rev-vdW-DF2 relaxation of a crystal and its cell in VASP (448 atoms): 3,807 s on 32 vCPUs (AMD EPYC).", "single points on a crystal, up to r²SCAN+rVV10, in VASP (448 atoms): 3,316 s on 32 vCPUs (Intel Xeon).", "single points on a crystal, up to PBE0, in VASP (448 atoms): 14,609 s on 32 vCPUs (AMD EPYC).", "rev-vdW-DF2 single point on a molecule in its crystal's shape, in VASP (56 atoms): 200 s on 16 vCPUs (AMD EPYC).", "a search of a molecule's shapes, with the learned potential OrbMol-v2 (56 atoms): 147 s on 8 vCPUs (AMD EPYC).", "rev-vdW-DF2 relaxation of a molecule in VASP, 2 runs (56 atoms): 730 to 1,065 s each on 16 vCPUs (AMD EPYC, Intel Xeon).", "single points on a molecule, up to r²SCAN+rVV10, in VASP (56 atoms): 681 s on 16 vCPUs (Intel Xeon).", "single points on a molecule, up to PBE0, in VASP (56 atoms): 827 s on 16 vCPUs (AMD EPYC)."]}